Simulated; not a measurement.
{"formula": "Ba2PdPt3Ge4", "space_group": "P-4m2", "property": "electric field gradients and quadrupole couplings", "method": {"name": "r²SCAN", "program": "dft", "known_error": "In our tests on 74 crystals, 83 quadrupole couplings of various elements lay typically 10% from the measured ones, and within 25% four times in five, though small ones can be far off."}, "notes": ["Spin–orbit coupling is left out, which can move the gradients at and beside Pt. In our tests it moved some heavy elements' by next to nothing, and Bi's in Bi₂Se₃ by over half."], "caution": "Some of these results are doubtful; see the notes after them.", "values": {"sites": null}, "structure": {"cell": {"a": 4.535, "c": 10.163}, "sites": [["Ba", "2g", 0, 0.5, 0.2535], ["Pd", "1a", 0, 0, 0], ["Pt", "1b", 0.5, 0.5, 0], ["Pt", "2g", 0, 0.5, 0.6193], ["Ge", "1c", 0.5, 0.5, 0.5], ["Ge", "1d", 0, 0, 0.5], ["Ge", "2g", 0, 0.5, 0.8807]], "relaxed_in": "r²SCAN", "starting_structure": "a calculated one from the Alexandria database"}, "ground_state": {"method": "r²SCAN", "program": "dft", "energy_above_hull_meV_per_atom": 27, "magnetic_order": "none"}, "notes_on_the_results": {"notes": ["The gradients are for atoms at rest. Vzz is the tensor's principal value of largest size, in 10²¹ V/m², and η its asymmetry. A site's number counts its element's sites in the structure's order. None is given as a value, since a gradient at Pt didn't settle.", "At Pt1, Vzz = +17.8 along c and η = 0.", "The gradient at Pt2 didn't settle, since its Vzz of about +1.26 changes by 0.38 on a coarser mesh of k-points.", "By Löwdin's projections, Pt1's d orbitals hold 9.01 electrons, and dxy + dx²−y² − (dxz + dyz)/2 − dz² is −0.10, with z along the axis of Vzz. These counts move charge from anions to cations, so they compare only between sites with like neighbours, and to about 0.03 electron. A positive imbalance makes Vzz more positive, but uneven p orbitals, which aren't counted, often outweigh it.", "Vzz at other sites: Ba −1.45, Pd +7.51, Ge1 −8.02, Ge2 −8.46, Ge3 +1.01.", "At another element's site that isn't called unsure, a coarser mesh of k-points may change the gradient by up to a quarter, or by 0.04 × 10²¹ V/m² where it is small."]}, "run_times": {"this_property": ["r²SCAN single point with electric field gradients, 2 runs (10 atoms, 800 eV cutoff): 49 s (968 k-points) and 85 s (1,960 k-points) on 16 vCPUs (AMD EPYC).", "r²SCAN single point (10 atoms, 432 k-points): 48 s on 4 vCPUs (AMD EPYC).", "Together these used 39 vCPU-minutes."]}}